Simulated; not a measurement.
{"series": "A free film of a compound in the phase cubic P-43m (the rhombohedral R3m phase before any strain) with (111) faces, 5 layers of cations thick, at -4.5% biaxial strain, bare", "what_changes": "the compound", "about": "These values are gathered from the members' own records, and the series may have further members that aren't given here. A pair of members is compared in the methods that have both. The methods disagree on it if two put it in opposite orders, each by more than any stated margin, and it's otherwise too close to tell if one is within that margin. Signs are counted likewise. A percentage is null where the mean size is within the margin. Agreement between methods doesn't show that they're right.", "quantities": [{"quantity": "the mean surface energy of its two faces, in J/m²", "methods_and_checks": ["Single points, in VASP unless another code is named, on r²SCAN+rVV10 structures that the learned potential PET-MAD searched, at 0 K with static nuclei. One-shot HSE06 is HSE06's energy and levels on r²SCAN+rVV10's orbitals, without self-consistency. r²SCAN+rVV10's bare surface energies, as means over Wulff shapes, against 17 measured on oxides, nearly all by calorimetry on powders: 28% off on average (our mark is 25%), and 7 are too large in size; the changes between them are 79% off (mark 50%), and 37 of 49 go the right way. This missed our marks. The measurements disagree too: monoclinic ZrO2 has 3.45 J/m² by its heat of solution (Radha et al., 2009), and 1.93 by that of adsorbing water (Drazin and Castro, 2015). r²SCAN+rVV10's shifts of the outer atoms, against 18 from diffraction on TiO2, Al2O3, MgO and ZnO: 64% off on average (our mark is 40%), and 12 are too large in size; 16 of 18 have the right sign. This missed our marks. A search with twice the effort, from another seed, found a lower form, by over 0.02 J/m², in 0 of 40 bare films that keep their phase. The largest gain was 0.00 J/m², or 0% of their mean surface energy. The records give the forms so found, but a film with no such start may have missed as much."], "members": [{"member": "HfO2", "note": "It keeps its phase only while its symmetry is held.", "r²SCAN+rVV10": 1.06, "r²SCAN": 0.815, "PBEsol": 0.769, "LDA": 0.992, "one-shot HSE06": 0.699}, {"member": "ZrO2", "note": "It keeps its phase only while its symmetry is held.", "r²SCAN+rVV10": 1.005, "r²SCAN": 0.774, "PBEsol": 0.753, "LDA": 0.976, "one-shot HSE06": 0.685}], "agreement": {"margin": 0.02, "all methods": {"on_each_member's_sign": {"agree": 2, "disagree": 0}, "on_each_pair's_order": {"agree": 0, "disagree": 0, "too_close_to_tell": 1}}, "r²SCAN against r²SCAN+rVV10": {"on_each_member's_sign": {"agree": 2, "disagree": 0}, "on_each_pair's_order": {"agree": 1, "disagree": 0}, "mean_difference": -0.238, "mean_absolute_difference_as_percent_of_the_mean_size": 23.1, "mean_absolute_difference_in_changes_between_members_as_percent_of_their_mean_size": 25.5}, "PBEsol against r²SCAN+rVV10": {"on_each_member's_sign": {"agree": 2, "disagree": 0}, "on_each_pair's_order": {"agree": 0, "disagree": 0, "too_close_to_tell": 1}, "mean_difference": -0.271, "mean_absolute_difference_as_percent_of_the_mean_size": 26.3, "mean_absolute_difference_in_changes_between_members_as_percent_of_their_mean_size": 70.9}, "LDA against r²SCAN+rVV10": {"on_each_member's_sign": {"agree": 2, "disagree": 0}, "on_each_pair's_order": {"agree": 0, "disagree": 0, "too_close_to_tell": 1}, "mean_difference": -0.0485, "mean_absolute_difference_as_percent_of_the_mean_size": 4.7, "mean_absolute_difference_in_changes_between_members_as_percent_of_their_mean_size": 70.9}, "one-shot HSE06 against r²SCAN+rVV10": {"on_each_member's_sign": {"agree": 2, "disagree": 0}, "on_each_pair's_order": {"agree": 0, "disagree": 0, "too_close_to_tell": 1}, "mean_difference": -0.34, "mean_absolute_difference_as_percent_of_the_mean_size": 33.0, "mean_absolute_difference_in_changes_between_members_as_percent_of_their_mean_size": 74.5}}}, {"quantity": "the film's energy over the compound's usual crystal, in meV per cation", "methods_and_checks": ["Single points, in VASP unless another code is named, on r²SCAN+rVV10 structures that the learned potential PET-MAD searched, at 0 K with static nuclei. One-shot HSE06 is HSE06's energy and levels on r²SCAN+rVV10's orbitals, without self-consistency. r²SCAN+rVV10's bare surface energies, as means over Wulff shapes, against 17 measured on oxides, nearly all by calorimetry on powders: 28% off on average (our mark is 25%), and 7 are too large in size; the changes between them are 79% off (mark 50%), and 37 of 49 go the right way. This missed our marks. The measurements disagree too: monoclinic ZrO2 has 3.45 J/m² by its heat of solution (Radha et al., 2009), and 1.93 by that of adsorbing water (Drazin and Castro, 2015). r²SCAN+rVV10's shifts of the outer atoms, against 18 from diffraction on TiO2, Al2O3, MgO and ZnO: 64% off on average (our mark is 40%), and 12 are too large in size; 16 of 18 have the right sign. This missed our marks. A search with twice the effort, from another seed, found a lower form, by over 0.02 J/m², in 0 of 40 bare films that keep their phase. The largest gain was 0.00 J/m², or 0% of their mean surface energy. The records give the forms so found, but a film with no such start may have missed as much."], "members": [{"member": "HfO2", "note": "It keeps its phase only while its symmetry is held.", "r²SCAN+rVV10": 525.4, "r²SCAN": 491.1, "PBEsol": 447.0, "LDA": 457.8, "one-shot HSE06": 462.0}, {"member": "ZrO2", "note": "It keeps its phase only while its symmetry is held.", "r²SCAN+rVV10": 457.2, "r²SCAN": 426.1, "PBEsol": 383.0, "LDA": 385.4, "one-shot HSE06": 400.4}], "agreement": {"margin": 3.0, "all methods": {"on_each_member's_sign": {"agree": 2, "disagree": 0}, "on_each_pair's_order": {"agree": 1, "disagree": 0}}, "r²SCAN against r²SCAN+rVV10": {"on_each_member's_sign": {"agree": 2, "disagree": 0}, "on_each_pair's_order": {"agree": 1, "disagree": 0}, "mean_difference": -32.7, "mean_absolute_difference_as_percent_of_the_mean_size": 6.7, "mean_absolute_difference_in_changes_between_members_as_percent_of_their_mean_size": 4.7}, "PBEsol against r²SCAN+rVV10": {"on_each_member's_sign": {"agree": 2, "disagree": 0}, "on_each_pair's_order": {"agree": 1, "disagree": 0}, "mean_difference": -76.3, "mean_absolute_difference_as_percent_of_the_mean_size": 15.5, "mean_absolute_difference_in_changes_between_members_as_percent_of_their_mean_size": 6.2}, "LDA against r²SCAN+rVV10": {"on_each_member's_sign": {"agree": 2, "disagree": 0}, "on_each_pair's_order": {"agree": 1, "disagree": 0}, "mean_difference": -69.7, "mean_absolute_difference_as_percent_of_the_mean_size": 14.2, "mean_absolute_difference_in_changes_between_members_as_percent_of_their_mean_size": 6.2}, "one-shot HSE06 against r²SCAN+rVV10": {"on_each_member's_sign": {"agree": 2, "disagree": 0}, "on_each_pair's_order": {"agree": 1, "disagree": 0}, "mean_difference": -60.1, "mean_absolute_difference_as_percent_of_the_mean_size": 12.2, "mean_absolute_difference_in_changes_between_members_as_percent_of_their_mean_size": 9.7}}}, {"quantity": "the film's gap, in eV", "methods_and_checks": ["Single points, in VASP unless another code is named, on r²SCAN+rVV10 structures that the learned potential PET-MAD searched, at 0 K with static nuclei. One-shot HSE06 is HSE06's energy and levels on r²SCAN+rVV10's orbitals, without self-consistency. The crystals' ionisation energies in HSE06, one-shot or self-consistent, against 9 from photoemission on oxides and GaN: 7% off on average (our mark is 10%), and 3 are too large in size; the changes between them are 71% off (mark 50%), and 24 of 27 go the right way. This missed our marks. A search with twice the effort, from another seed, found a lower form, by over 0.02 J/m², in 0 of 40 bare films that keep their phase. The largest gain was 0.00 J/m², or 0% of their mean surface energy. The records give the forms so found, but a film with no such start may have missed as much. One-shot gaps are wider than self-consistent ones by 10% in TiO2, 32% in CeO2, and within 5% of them in our other compounds that had both."], "members": [{"member": "HfO2", "note": "It keeps its phase only while its symmetry is held.", "r²SCAN+rVV10": 4.76, "one-shot HSE06": 6.01}, {"member": "ZrO2", "note": "It keeps its phase only while its symmetry is held.", "r²SCAN+rVV10": 4.4, "one-shot HSE06": 5.66}], "agreement": {"margin": 0.05, "one-shot HSE06 against r²SCAN+rVV10": {"on_each_member's_sign": {"agree": 2, "disagree": 0}, "on_each_pair's_order": {"agree": 1, "disagree": 0}, "mean_difference": 1.25, "mean_absolute_difference_as_percent_of_the_mean_size": 27.4, "mean_absolute_difference_in_changes_between_members_as_percent_of_their_mean_size": 2.8}}}, {"quantity": "the crystal's ionisation energy through the film's faces, as their mean, in eV", "methods_and_checks": ["Single points, in VASP unless another code is named, on r²SCAN+rVV10 structures that the learned potential PET-MAD searched, at 0 K with static nuclei. One-shot HSE06 is HSE06's energy and levels on r²SCAN+rVV10's orbitals, without self-consistency. The crystals' ionisation energies in HSE06, one-shot or self-consistent, against 9 from photoemission on oxides and GaN: 7% off on average (our mark is 10%), and 3 are too large in size; the changes between them are 71% off (mark 50%), and 24 of 27 go the right way. This missed our marks. A search with twice the effort, from another seed, found a lower form, by over 0.02 J/m², in 0 of 40 bare films that keep their phase. The largest gain was 0.00 J/m², or 0% of their mean surface energy. The records give the forms so found, but a film with no such start may have missed as much. One-shot gaps are wider than self-consistent ones by 10% in TiO2, 32% in CeO2, and within 5% of them in our other compounds that had both."], "members": [{"member": "HfO2", "note": "It keeps its phase only while its symmetry is held.", "r²SCAN+rVV10": 7.73, "one-shot HSE06": 8.45}, {"member": "ZrO2", "note": "It keeps its phase only while its symmetry is held.", "r²SCAN+rVV10": 7.63, "one-shot HSE06": 8.37}], "agreement": {"margin": 0.05, "one-shot HSE06 against r²SCAN+rVV10": {"on_each_member's_sign": {"agree": 2, "disagree": 0}, "on_each_pair's_order": {"agree": 1, "disagree": 0}, "mean_difference": 0.73, "mean_absolute_difference_as_percent_of_the_mean_size": 9.5, "mean_absolute_difference_in_changes_between_members_as_percent_of_their_mean_size": 20.0}}}, {"quantity": "the mean surface stress, in N/m", "methods_and_checks": ["Single points, in VASP unless another code is named, on r²SCAN+rVV10 structures that the learned potential PET-MAD searched, at 0 K with static nuclei. One-shot HSE06 is HSE06's energy and levels on r²SCAN+rVV10's orbitals, without self-consistency. It hasn't been checked against measurements. A search with twice the effort, from another seed, found a lower form, by over 0.02 J/m², in 0 of 40 bare films that keep their phase. The largest gain was 0.00 J/m², or 0% of their mean surface energy. The records give the forms so found, but a film with no such start may have missed as much."], "members": [{"member": "HfO2", "note": "It keeps its phase only while its symmetry is held.", "r²SCAN+rVV10": 4.81}, {"member": "ZrO2", "note": "It keeps its phase only while its symmetry is held.", "r²SCAN+rVV10": 4.98}]}, {"quantity": "the vacuum's level beside the polarisation's negative face, over that beside its positive one, in eV", "methods_and_checks": ["Single points, in VASP unless another code is named, on r²SCAN+rVV10 structures that the learned potential PET-MAD searched, at 0 K with static nuclei. One-shot HSE06 is HSE06's energy and levels on r²SCAN+rVV10's orbitals, without self-consistency. It hasn't been checked against measurements. A search with twice the effort, from another seed, found a lower form, by over 0.02 J/m², in 0 of 40 bare films that keep their phase. The largest gain was 0.00 J/m², or 0% of their mean surface energy. The records give the forms so found, but a film with no such start may have missed as much."], "members": [{"member": "HfO2", "note": "It keeps its phase only while its symmetry is held.", "r²SCAN+rVV10": -0.37, "r²SCAN": -0.37, "PBEsol": -0.33, "LDA": -0.34}, {"member": "ZrO2", "note": "It keeps its phase only while its symmetry is held.", "r²SCAN+rVV10": -0.36, "r²SCAN": -0.36, "PBEsol": -0.34, "LDA": -0.35}], "agreement": {"margin": 0.05, "all methods": {"on_each_member's_sign": {"agree": 2, "disagree": 0}, "on_each_pair's_order": {"agree": 0, "disagree": 0, "too_close_to_tell": 1}}, "r²SCAN against r²SCAN+rVV10": {"on_each_member's_sign": {"agree": 2, "disagree": 0}, "on_each_pair's_order": {"agree": 0, "disagree": 0, "too_close_to_tell": 1}, "mean_difference": 0.0, "mean_absolute_difference_as_percent_of_the_mean_size": 0.0, "mean_absolute_difference_in_changes_between_members_as_percent_of_their_mean_size": null}, "PBEsol against r²SCAN+rVV10": {"on_each_member's_sign": {"agree": 2, "disagree": 0}, "on_each_pair's_order": {"agree": 0, "disagree": 0, "too_close_to_tell": 1}, "mean_difference": 0.03, "mean_absolute_difference_as_percent_of_the_mean_size": 8.2, "mean_absolute_difference_in_changes_between_members_as_percent_of_their_mean_size": null}, "LDA against r²SCAN+rVV10": {"on_each_member's_sign": {"agree": 2, "disagree": 0}, "on_each_pair's_order": {"agree": 0, "disagree": 0, "too_close_to_tell": 1}, "mean_difference": 0.02, "mean_absolute_difference_as_percent_of_the_mean_size": 5.5, "mean_absolute_difference_in_changes_between_members_as_percent_of_their_mean_size": null}}}]}